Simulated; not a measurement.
{"formula": "Y1.3Sc0.7Si2O7", "space_group": "C2/m", "property": "random alloy", "of": {"alloy": "(Y1-xScx)2Si2O7", "x": 0.35}, "method": {"name": "r²SCAN on a special quasirandom cell of 110 atoms, at 0 K and without the entropy of mixing; the gap is HSE06's without spin–orbit coupling, self-consistent on one k-point, plus what a dense mesh adds in the end members, and with degenerate band edges averaged", "program": "The DFT code, and icet 4.0 for the arrangement"}, "notes": ["In our tests two codes' mixing energies differed by up to 1.3 meV per atom, which here would be 0.03 eV in the interaction parameter.", "The distances are means over each shared site's 6 nearest atoms in the structure that is given, and leave out any bond that the cell has formed since.", "Our list of phases has no other structure of this formula, so none was compared.", "Coordinates of k are in the reciprocal axes of the conventional cell."], "caution": "Some of these results are doubtful; see the notes after them.", "structure": {"cell": {"a": 6.763, "b": 8.79, "c": 4.706, "beta": 101.99}, "sites": [[{"Y": 0.65, "Sc": 0.35}, "4g", 0, 0.3066, 0], ["Si", "4i", 0.2198, 0, 0.4127], ["O", "2c", 0, 0, 0.5], ["O", "4i", 0.3832, 0, 0.7179], ["O", "8j", 0.2364, 0.1519, 0.2207]], "relaxed_in": "r²SCAN", "starting_structure": "one between the relaxed Y2Si2O7 and Sc2Si2O7, both begun in the structure of Y2Si2O7, which is a measured one from the Crystallography Open Database"}, "values": {"band_gap_eV": 6.55, "band_gap_with_spin_orbit_eV": 6.55, "gap_type": "indirect", "valence_top_at": "Γ", "conduction_bottom_at": "zone-boundary point k = (0, 1, 0)", "least_direct_gap_eV": 6.64, "bowing_at_this_x_eV": null, "end_members_gaps_in_this_structure_eV": {"Y2Si2O7": 6.6, "Sc2Si2O7": 6.39}, "mixing_energy_meV_per_atom": 5.7, "interaction_parameter_eV_per_shared_site": 0.138, "formation_energy_eV_per_atom": -3.477, "density_g_per_cm3": 3.83, "volume_Å3_per_atom": 12.44, "volume_above_vegards_law_percent": -0.4, "mean_lengths_of_the_given_structures_bonds_Å": {"Y–O": 2.27, "Sc–O": 2.14}}, "ground_state": {"method": "r²SCAN", "program": "dft", "energy_above_hull_meV_per_atom": 6}, "notes_on_the_results": {"notes": ["The cell didn't keep the structure that is given, since the atoms of one kind of site moved 0.11 Å together, so its values are those of a distorted form.", "The bowing has no value, since the cell left the end members' symmetry. Taken as they stand, the gaps would give 1.13 eV.", "That figure is of the gap from Γ to zone-boundary point k = (0, 1, 0), which is 7.03 eV in Y2Si2O7 and 6.39 in Sc2Si2O7.", "The structure is the supercell's average, in Y2Si2O7's symmetry, and the atoms lie up to 0.32 Å from its sites. A learned potential took the relaxation's first steps, and DFT finished it.", "The formation energy is relative to hcp Y (ferromagnetic in r²SCAN, unlike the real metal; the moments lower it by about 40 meV per atom), hcp Sc (ferromagnetic in r²SCAN, unlike the real metal; the moments lower it by about 40 meV per atom), diamond Si and O₂ molecules."], "on_the_method": {"known_error": "In our tests on 19 crystals other than halides to which it gave over 6 eV, HSE06 missed the measured gap, mostly an edge of absorption, by 0.65 eV on average, and was usually too narrow."}}, "run_times": {"this_property": ["r²SCAN single point, 6 runs (11 atoms): from 7 s (80 k-points) to 16 s (288 k-points) on 4 vCPUs (AMD EPYC), summing to 65 s.", "r²SCAN relaxation, 2 runs (11 atoms, 4 steps): 5 s (75 k-points) and 13 s (80 k-points) on 4 vCPUs (AMD EPYC).", "r²SCAN relaxation (110 atoms, 2×2×2 k-mesh, 5 steps): 62 s on 16 vCPUs (AMD EPYC).", "r²SCAN single point with band energies, 3 runs: from 4 s (11 atoms, 75 k-points, bands at 129 k-points) to 20 s (110 atoms, 1 k-point, bands at 5 k-points) on 16 vCPUs (AMD EPYC), summing to 31 s.", "r²SCAN single point with band energies, 4 runs (11 atoms): from 5 s (75 k-points, bands at 5 k-points) to 7 s (80 k-points, bands at 11 k-points) on 4 vCPUs (AMD EPYC), summing to 22 s.", "The learned potential PET-MAD, first guess at the structure, which DFT may not use (11 atoms): 12 s on 4 vCPUs (AMD EPYC).", "The learned potential PET-MAD, relaxations of the shaken end members, with the choice of their supercell (110 atoms): 77 s on 4 vCPUs (AMD EPYC).", "HSE06 single point with band energies, 4 runs (11 atoms, bands at 4 k-points): from 12 s (36 k-points) to 19 s (10 k-points) on 16 vCPUs (AMD EPYC), summing to 58 s.", "icet and the learned potential PET-MAD, search for a special quasirandom structure, and its relaxation to start DFT from (110 atoms): 96 s on 4 vCPUs (AMD EPYC).", "r²SCAN+SOC single point with band energies, 2 runs (11 atoms, 10 k-points, bands at 4 k-points): 8 s each on 4 vCPUs (AMD EPYC).", "HSE06 single point with unfolded bands (110 atoms, 1 k-point, bands at 4 k-points): 22 min on 16 vCPUs (AMD EPYC).", "Together these used 6.8 vCPU-hours.", "Its runs, timed or not, include those on its pure end members."]}}